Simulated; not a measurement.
{"formula": "Ti2NbP2", "space_group": "P4/mbm", "property": "Bader charges", "method": {"name": "r²SCAN, with Bader's analysis of the density", "program": "our DFT code", "known_error": "In our tests on over 100 crystals, our DFT code's and VASP's mean charges of an element differed by 0.01 e in the median, and by about 0.3 e at most, in perchlorates, where our DFT code's match a calculation with all the electrons."}, "notes": ["A Bader charge is not an oxidation state: in a salt it's usually smaller, and in an alloy it also counts how the atoms share the space.", "Our own script averages the atoms' charges, and gives any maximum of the density on a bond between two like atoms of a non-metal or metalloid to those atoms.", "Electrons between the atoms, as in an electride, count as an atom's unless the density has a maximum there."], "structure": {"cell": {"a": 6.582, "c": 3.399}, "sites": [["Ti", "4g", 0.1579, 0.6579, 0], ["Nb", "2b", 0, 0, 0.5], ["P", "4h", 0.3606, 0.8606, 0.5]], "relaxed_in": "r²SCAN", "starting_structure": "a calculated one from the Alexandria database"}, "values": {"mean_charges_e": {"Ti": 1.31, "Nb": 0.52, "P": -1.58}, "mean_basin_volumes_Å3": {"Ti": 10.1, "Nb": 16.9, "P": 18.3}}, "ground_state": {"method": "r²SCAN", "program": "our DFT code", "energy_above_hull_meV_per_atom": 74, "magnetic_order": "none"}, "run_times": {"this_property": ["Our DFT code, r²SCAN single point with Bader charges (10 atoms, 576 k-points): 29 s on 4 vCPUs (AMD EPYC)."]}}